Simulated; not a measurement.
{"formula": "AgIn(SO4)2", "space_group": "R-3", "property": "effective masses", "method": {"name": "r²SCAN without spin–orbit coupling or phonons, as the bare bands' conductivity masses, averaged over each edge's carriers at 300 K", "program": "The DFT code and BoltzTraP2 26.3.1", "known_error": "We have no test on bands as narrow as its holes', whose masses depend strongly on the functional, and whose real carriers often hop as small polarons, while in our tests the electrons' masses of 12 semiconductors were 8% off HSE06's."}, "notes": ["A carrier's mass is the harmonic mean over directions.", "The distance to the next band is the least at one k-point, among the states within 0.1 eV of the edge.", "Spin–orbit coupling on its heavy atoms can change the masses markedly.", "Coordinates of k are in the reciprocal axes of the conventional cell.", "The remaining notes are on the crystal's structure and ground state.", "r²SCAN puts Cu's and Ag's filled d levels too high, so such a compound's gap is typically 0.8 to 1.5 eV too narrow, and can close."], "caution": "Some of these results are doubtful; see the notes after them.", "structure": {"cell": {"a": 4.848, "c": 21.755}, "sites": [["Ag", "3a", 0, 0, 0], ["In", "3b", 0, 0, 0.5], ["S", "6c", 0, 0, 0.2496], ["O", "6c", 0, 0, 0.3162], ["O", "18f", 0.0045, 0.291, 0.2258]], "relaxed_in": "r²SCAN", "starting_structure": "a calculated one from the Alexandria database"}, "values": {"electron_mass_mₑ": 0.5, "electron_masses_by_direction_mₑ": {"in the ab plane": 0.49, "along c": 0.52}, "electron_density_of_states_mass_mₑ": 0.49, "effective_density_of_conduction_states_at_300_K_per_cm3": 8.6e+18, "conduction_bottom_at": "Γ", "distance_to_the_next_conduction_band_eV": 2.3, "hole_mass_mₑ": 8.3, "hole_masses_by_direction_mₑ": {"in the ab plane": 6.1, "along c": 31}, "hole_density_of_states_mass_mₑ": 23, "effective_density_of_valence_states_at_300_K_per_cm3": 2.8e+21, "valence_top_at": "Γ", "distance_to_the_next_valence_band_eV": 0.0}, "ground_state": {"method": "r²SCAN", "program": "dft", "energy_above_hull_meV_per_atom": 14, "magnetic_order": "none"}, "notes_on_the_results": {"notes": ["Two bands meet at the valence top, to within 5 meV.", "HSE06 puts the valence top at zone-boundary point k = (0, 0.5, 1), so the holes' masses may differ from these."]}, "run_times": {"this_property": ["r²SCAN single point with band energies, 2 runs (12 atoms, 81 k-points): 6 s (bands at 1 k-point) and 12 s (bands at 68 k-points) on 4 vCPUs (AMD EPYC).", "r²SCAN single point with band energies, 4 runs (12 atoms, 81 k-points): from 8 s (bands at 275 k-points) to 14 s (bands at 320 k-points) on 16 vCPUs (AMD EPYC), summing to 42 s.", "BoltzTraP2, band interpolation and Boltzmann transport (12 atoms, 6 bands, 613 irreducible k-points): 8 s on 4 vCPUs (Intel Xeon).", "Together these used 13 vCPU-minutes."]}}